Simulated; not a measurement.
{"formula": "CaCuF5", "space_group": "P2_1/c", "property": "effective masses", "method": {"name": "r²SCAN without spin–orbit coupling or phonons, as the bare bands' conductivity masses, averaged over each edge's carriers at 300 K", "program": "The DFT code and BoltzTraP2 26.3.1"}, "notes": ["A carrier's mass is the harmonic mean over directions.", "The distance to the next band is the least at one k-point, among the states within 0.1 eV of the edge.", "The moments are held in their order, which a real crystal may have lost at 300 K. Another order, even of nearly the same energy, can halve or double a heavy mass.", "Values are capped at 50 mₑ. A heavier mass is only rough, and the interpolation's noise can make it far too light.", "Coordinates of k are in the reciprocal axes of the conventional cell.", "The remaining notes are on the crystal's structure and ground state.", "r²SCAN can choose the wrong magnetic order, or give one to a crystal that really has none."], "caution": "Some of these results are doubtful; see the notes after them.", "structure": {"cell": {"a": 5.369, "b": 10.007, "c": 7.449, "beta": 109.69}, "sites": [["Ca", "4e", 0.0316, 0.0203, 0.2563], ["Cu", "4e", 0.3875, 0.2457, 0.5979], ["F", "4e", 0.0968, 0.1252, 0.551], ["F", "4e", 0.1467, 0.1119, 0.0063], ["F", "4e", 0.329, 0.6423, 0.3632], ["F", "4e", 0.3616, 0.205, 0.3407], ["F", "4e", 0.3964, 0.6006, 0.8113]], "relaxed_in": "r²SCAN", "starting_structure": "a calculated one from the Materials Project"}, "values": {"electron_mass_mₑ": 5.5, "electron_masses_by_direction_mₑ": {"along c": 1.9, "along b": 40, "normal to the bc plane": "over 50"}, "electron_density_of_states_mass_mₑ": 12, "effective_density_of_conduction_states_at_300_K_per_cm3": 9.9e+20, "conduction_bottom_at": "zone-boundary point k = (0, 0, 0.5)", "distance_to_the_next_conduction_band_of_its_spin_eV": 0.0, "hole_mass_mₑ": 13, "hole_masses_by_direction_mₑ": {"along b": 5.0, "normal to the bc plane": 33, "along c": "over 50"}, "hole_density_of_states_mass_mₑ": 13, "effective_density_of_valence_states_at_300_K_per_cm3": 1.2e+21, "valence_top_at": "Γ", "distance_to_the_next_valence_band_of_its_spin_eV": 0.0}, "ground_state": {"method": "r²SCAN", "program": "dft", "energy_above_hull_meV_per_atom": 9, "magnetic_order": "antiferromagnetic"}, "notes_on_the_results": {"notes": ["Electrons, whose edge lies at the zone-boundary point k = (0, 0, 0.5): 1.95 mₑ along c, 39.5 along b and 170 normal to the bc plane, with a harmonic mean of 5.52. Their density-of-states mass, with all bands and valleys, is 11.6 mₑ. At the edge's own wavevector, the next band of its spin lies 0.04 eV higher. Among the states within 0.1 eV of the edge, that vertical distance falls to zero.", "Holes, whose edge lies at Γ: 5.02 mₑ along b, 33.0 normal to the bc plane and 210 along c, with a harmonic mean of 12.8. Their density-of-states mass, with all bands and valleys, is 13.0 mₑ. At the edge's own wavevector, the next band of its spin lies 0.19 eV lower. Among the states within 0.1 eV of the edge, that vertical distance falls to zero.", "The gap of these bands, 1.52 eV, is well under HSE06's, 3.67, but HSE06 can overstate the gaps of such compounds, so either may be the nearer.", "The remaining notes are on the crystal's structure and ground state.", "Without a U, the gap in r²SCAN of a compound with moments on an open d shell can be several times too narrow."], "on_the_method": {"known_error": "We have no test on magnets or on bands as narrow as its electrons' and holes', whose masses depend strongly on the functional, and whose real carriers often hop as small polarons."}}, "run_times": {"this_property": ["r²SCAN single point with band energies, 8 runs (28 atoms, 108 k-points, spin-polarised): from 31 s (bands at 1 k-point) to 3.6 min (bands at 288 k-points) on 16 vCPUs, summing to 15 min.", "BoltzTraP2, band interpolation and Boltzmann transport (28 atoms, 20 bands, 506 irreducible k-points): 8 s on 4 vCPUs (Intel Xeon).", "Together these used 4.0 vCPU-hours."]}}